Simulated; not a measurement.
{"film": "amorphous In–Ga–Zn oxide (In:Ga:Zn = 1:1:2)", "defect": "one added H", "method": "Plane-wave PAW DFT in VASP 6.6.1, with the potentials In_d, Ga_d_GW, Zn, O and H, at 450 eV, in a periodic amorphous cell of about 72 metal atoms, made self-consistent at the one k-point (¼, ¼, ¼). Each run begins with a rough one in PBEsol, which in a charged cell gives a BRMIX warning, as it starts from neutral atoms. Every run is a single point at a structure that r²SCAN relaxed in our DFT code, in a cell that a learned potential had quenched. A defect's structure is a minimum from a search about one site. It needn't be the lowest there, nor its charge the stable one. The cell has one defect for about 100 O, and a uniform background cancels any charge. Its O are matched to the perfect film's by the least movement, which also names any vacant site, and a distance from the defect is from the nearest of that site and its H. r²SCAN and LAK are meta-GGAs, and HSE06 is a screened hybrid. A hyperfine coupling, as ESR or ENDOR sees it, is between the cell's one unpaired electron and a nucleus, with the atoms at rest, scalar relativity and no spin–orbit coupling. It has an isotropic (Fermi contact) part and a dipolar one, and its principal values include both. The core's polarisation is included for O, and left out for the metals. The nuclear g-factors are 5.586 for ¹H, −0.758 for ¹⁷O, 1.231 for ¹¹⁵In, 1.344 for ⁶⁹Ga and 0.350 for ⁶⁷Zn, from PySCF's table. An atom's spin is that within its own sphere, so the atoms' spins add up to less than one, and H's small sphere holds only about 37% of a neutral H atom's. The spread is the share of the atoms over which the spin lies, by the participation ratio of their spins' sizes. The pattern's standard deviation is that in field of all the ESR lines together, resolved splittings included, from the couplings of all the cell's In, Ga and H, taken as those isotopes, over all directions, at a g of 2 and in a much greater field. It isn't one line's width, and where one nucleus gives most of it, ESR may see separate lines. In, Ga and Zn count as bonded to O within 2.65, 2.35 and 2.5 Å, and to H within 2.45, 2.2 and 2.25, and H to O within 1.3.", "film's_making": "The film is modelled by 8 cubic, periodic and stoichiometric cells of 162 atoms, with no surface and no hydrogen of their own. A learned potential cooled each from a melt, at 30 K/ps from 1,900 to 700 K, at no pressure. Most compositions were cooled more slowly, but those like this one then tend to crystallise. r²SCAN relaxed the cells to zero pressure, though a cube keeps a shear stress of about 1 GPa, and aged them: it put a vacancy (neutral, and +2) or a proton at each O, or a hydride beside each metal atom, relaxed, undid that and relaxed again, and kept any form that was over 0.04 eV lower with no O–O or metal–metal bond. A wider search can still find lower ones. A sputtered or ALD film isn't made so, and its structure may differ.", "known_errors": "Such a form is almost never the stable one, and many sites have none. Of about 2,100, 99% lay over the mean of the two neighbouring charges in HSE06, and a neutral H atom by 1.7 to 3.2 eV. In eight small radicals in r²SCAN, each element's largest principal values were on average within 3% of those of PySCF with all electrons. In another, whose spin lies in a p orbital of O, r²SCAN's isotropic part there was 50% too large, and HSE06's 4%. At a Zn with spin in its d shell, the core's term that is left out can exceed the isotropic coupling. In six defects' cells in r²SCAN, four k-points moved the largest isotropic coupling by at most 3%, though in three the gap closed, so a larger cell, which wasn't tried, might not hold the electron so. LAK's and HSE06's values are at r²SCAN's structure, and would differ at their own. No second code has repeated a film.", "lab_check": "Against the largest principal values at ten nuclei, of interstitial Zn in ZnSe, H in CaF₂, muonium in MgO and the radicals ZnH, GaO and InO, HSE06's median miss was 5%, with eight within 30%, which passes our bars of 15% and three quarters. r²SCAN's was 5%, and LAK's 6%. But the only Ga and In among them, in GaO and InO, were 46 and 68% too small in HSE06, 30 and 44% in r²SCAN, and 10 and 12% in LAK. We found no measured coupling of a vacancy, or in a film.", "series": "Hyperfine couplings: added H atoms in amorphous In–Ga–Zn oxide (In:Ga:Zn = 1:1:2)", "cell": {"name": "cell 2, site 126", "atoms_with_no_defect": "In18 Ga18 Zn36 O90", "side_Å": 12.79, "film's_density_g/cm³": 5.67}, "charge": "0", "hydrogen_is": "H on metal", "about_this_form": ["This form is a minimum in r²SCAN, but not in HSE06. Relaxing it in HSE06 in our DFT code led to another structure, with a move of 2.1 Å and a formation energy about 2.5 eV lower, whose highest electron lies in the conduction band. All values here, HSE06's included, are at r²SCAN's structure."], "electrons": "one fewer than O²⁻, OH⁻, H⁻ and H₂ need, as with a neutral H atom or a hole on O", "spin's_spread": {"r²SCAN": 0.072, "LAK": 0.071, "HSE06": 0.05}, "atom_with_the_most_spin_in_its_sphere": {"r²SCAN": "O 138", "LAK": "O 138", "HSE06": "O 138"}, "nuclei,_which_are_any_H_and_the_atoms_with_the_most_spin_or_contact_density": [{"nucleus": "¹H of atom 162", "neighbours_(and_how_many_O_each_metal_has)": "Zn at 1.72 Å (4 O), In at 1.85 Å (4 O); nearest O at 2.42 and 2.56 Å", "spin_in_s,_p_and_d": {"r²SCAN": "0.064 0.000 0.000", "LAK": "0.060 0.000 0.000", "HSE06": "0.089 0.000 0.000"}, "isotropic_coupling_MHz": {"HSE06": 341}, "principal_values_MHz": {"HSE06": [338, 341, 343]}}, {"nucleus": "¹⁷O of atom 138", "neighbours_(and_how_many_O_each_metal_has)": "Zn at 1.88 Å (4 O), In at 2.18 Å (6 O), In at 2.18 Å (6 O), In at 2.27 Å (6 O)", "from_the_defect_Å": 2.42, "in_the_perfect_film": "Zn at 1.88 Å (4 O), In at 2.13 Å (5 O), In at 2.26 Å (6 O), In at 2.48 Å (6 O)", "moved_from_there_Å": 1.13, "spin_in_s,_p_and_d": {"r²SCAN": "0.004 0.185 0.000", "LAK": "0.004 0.192 0.000", "HSE06": "0.005 0.258 0.000"}, "isotropic_coupling_MHz": {"HSE06": -17}, "principal_values_MHz": {"HSE06": [31, 32, -116]}}, {"nucleus": "¹⁷O of atom 99", "neighbours_(and_how_many_O_each_metal_has)": "Zn at 1.94 Å (4 O), Zn at 1.95 Å (4 O), In at 2.19 Å (6 O), In at 2.23 Å (6 O)", "from_the_defect_Å": 4.45, "in_the_perfect_film": "Zn at 1.93 Å (4 O), Zn at 1.98 Å (4 O), In at 2.12 Å (6 O), In at 2.22 Å (6 O)", "moved_from_there_Å": 0.13, "spin_in_s,_p_and_d": {"r²SCAN": "0.002 0.101 0.000", "LAK": "0.002 0.106 0.000", "HSE06": "0.002 0.098 0.000"}, "isotropic_coupling_MHz": {"HSE06": -4.0}, "principal_values_MHz": {"HSE06": [14.7, 14.9, -41.6]}}, {"nucleus": "⁶⁷Zn of atom 58", "neighbours": "O at 1.88, 1.88, 2.00 and 2.30 Å; H at 1.72 Å; nearest metal In at 3.16 Å", "from_the_defect_Å": 1.72, "in_the_perfect_film": "O at 1.88, 1.89, 1.97 and 2.14 Å; nearest metal In at 3.04 Å", "moved_from_there_Å": 0.22, "spin_in_s,_p_and_d": {"r²SCAN": "-0.008 -0.005 0.087", "LAK": "-0.008 -0.006 0.091", "HSE06": "-0.014 -0.007 0.091"}, "isotropic_coupling_MHz": {"HSE06": -61.4}, "principal_values_MHz": {"HSE06": [-43.5, -63.7, -76.9]}}, {"nucleus": "⁶⁷Zn of atom 51", "neighbours": "O at 1.90, 1.92, 1.94 and 2.05 Å; nearest metal Zn at 3.01 Å", "from_the_defect_Å": 5.85, "in_the_perfect_film": "O at 1.90, 1.94, 1.98 and 2.07 Å; nearest metal Zn at 2.92 Å", "moved_from_there_Å": 0.03, "spin_in_s,_p_and_d": {"r²SCAN": "-0.004 0.001 0.028", "LAK": "-0.004 0.001 0.029", "HSE06": "-0.003 0.001 0.014"}, "isotropic_coupling_MHz": {"HSE06": -14.9}, "principal_values_MHz": {"HSE06": [-10.7, -15.8, -18.0]}}, {"nucleus": "¹¹⁵In of atom 11", "neighbours": "O at 2.04, 2.10, 2.11 and 2.19 Å; H at 1.85 Å; nearest metal Zn at 2.91 Å", "from_the_defect_Å": 1.85, "in_the_perfect_film": "O at 2.06, 2.12, 2.13, 2.13 and 2.27 Å; nearest metal Zn at 2.90 Å", "moved_from_there_Å": 0.36, "spin_in_s,_p_and_d": {"r²SCAN": "-0.005 0.007 0.014", "LAK": "-0.005 0.008 0.013", "HSE06": "-0.008 0.010 0.018"}, "isotropic_coupling_MHz": {"HSE06": -246}, "principal_values_MHz": {"HSE06": [-204, -263, -271]}}, {"nucleus": "¹¹⁵In of atom 15", "neighbours": "O at 2.10, 2.16, 2.17, 2.18, 2.23 and 2.30 Å; nearest metal Zn at 3.11 Å", "from_the_defect_Å": 3.36, "in_the_perfect_film": "O at 2.09, 2.13, 2.22, 2.22, 2.26 and 2.26 Å; nearest metal Zn at 3.13 Å", "moved_from_there_Å": 0.14, "spin_in_s,_p_and_d": {"r²SCAN": "-0.003 -0.003 0.001", "LAK": "-0.003 -0.004 0.000", "HSE06": "-0.004 -0.004 0.001"}, "isotropic_coupling_MHz": {"HSE06": -94.4}, "principal_values_MHz": {"HSE06": [-93.0, -94.0, -96.1]}}, {"nucleus": "¹¹⁵In of atom 1", "neighbours": "O at 2.10, 2.16, 2.18, 2.19, 2.20 and 2.34 Å; nearest metal Zn at 3.11 Å", "from_the_defect_Å": 3.91, "in_the_perfect_film": "O at 2.12, 2.12, 2.13, 2.17, 2.37 and 2.48 Å; nearest metal Zn at 3.06 Å", "moved_from_there_Å": 0.17, "spin_in_s,_p_and_d": {"r²SCAN": "-0.004 -0.003 0.003", "LAK": "-0.004 -0.004 0.003", "HSE06": "-0.006 -0.005 0.003"}, "isotropic_coupling_MHz": {"HSE06": -153}, "principal_values_MHz": {"HSE06": [-149, -153, -158]}}], "ESR_pattern's_standard_deviation_mT": {"whole": {"r²SCAN": 23.6, "LAK": 21.5, "HSE06": 32.7}, "without_the_nucleus_that_adds_most": {"r²SCAN": 16.1, "LAK": 16.0, "HSE06": 20.5}}, "run_times": ["r²SCAN single point with spin, and hyperfine couplings, in VASP (163 atoms): 2,505 s on 16 vCPUs (AMD EPYC).", "LAK single point with spin, and hyperfine couplings, in VASP (163 atoms): 1,555 s on 16 vCPUs (Intel Xeon).", "HSE06 single point with spin, and hyperfine couplings, in VASP (163 atoms): 4,115 s on 32 vCPUs (Intel Xeon)."]}